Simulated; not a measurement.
{"formula": "CuFeAlO4", "space_group": "P4_122", "property": "magnetic ground state among collinear orders", "method": {"name": "r²SCAN+U (U = 3 eV on Cu and 2.5 eV on Fe)", "program": "dft", "known_error": "On oxides and halides with a U in our tests, it told rightly whether a magnet has a net moment or is an antiferromagnet in 158 of 184, missed measured ordered moments by 0.3 μB on average, and gave an order to 10 of 11 that really have none. Its competing phases and elements may have used any of our builds. Put on one zero, their energies agreed within 0.13 meV per atom in nine of ten, but about one magnetic run in fifty ended in another state."}, "notes": ["The moments are spins alone, and a site's is that within a sphere whose radius is about 0.4 of its atom's shortest bond.", "A label such as O1 counts that element's sites, in the structure's order.", "In our tests on ten oxides and oxychlorides of divalent Cu, the gap in r²SCAN with a U missed measured ones by 0.4 eV on average, and was from 1.0 too narrow to 0.4 too wide.", "Where Cu is beyond divalent, the gap and the moments can be false: r²SCAN with a U gave both to LaCuO₃, whose films are paramagnetic metals (Wang et al., arXiv:2504.07369, 2025)."], "caution": "Some of these results are doubtful; see the notes after them.", "values": {"magnetic_order": "ferrimagnetic", "kind_of_order_is_decided_in_this_method": false, "net_moment_μB_per_formula_unit": 4.0, "magnetisation_T": 0.67, "site_moments_μB": {"Cu": -0.71, "Fe": 3.98, "O1": 0.16, "O2": 0.05}, "list_of_orders": [{"order": "the ground state's order (spins opposed in none of the Fe–Fe pairs at 2.91 Å, all of the Cu–Fe pairs at 3.28 Å, all at 3.45 Å and none of the Cu–Cu pairs at 3.54 Å)", "energy_meV_per_magnetic_atom": -34}, {"order": "spins opposed in none of the Fe–Fe pairs at 2.91 Å, all of the Cu–Fe pairs at 3.28 Å, none at 3.45 Å and all of the Cu–Cu pairs at 3.54 Å", "energy_meV_per_magnetic_atom": -33}, {"order": "spins opposed in half of the Fe–Fe pairs at 2.91 Å, 3/4 of the Cu–Fe pairs at 3.28 Å, 3/4 at 3.45 Å and half of the Cu–Cu pairs at 3.54 Å", "energy_meV_per_magnetic_atom": -28}, {"order": "spins opposed in all of the Fe–Fe pairs at 2.91 Å, half of the Cu–Fe pairs at 3.28 Å, half at 3.45 Å and none of the Cu–Cu pairs at 3.54 Å", "energy_meV_per_magnetic_atom": -20}, {"order": "parallel spins", "energy_meV_per_magnetic_atom": 0}]}, "structure": {"cell": {"a": 5.991, "c": 7.772}, "sites": [["Cu", "4c", 0.2545, 0.2545, 0.375], ["Fe", "4a", 0, 0.2552, 0], ["Al", "4b", 0.5, 0.2559, 0], ["O", "8d", 0.0393, 0.2629, 0.7432], ["O", "8d", 0.2624, 0.469, 0.9933]], "relaxed_in": "r²SCAN+U (U = 3 eV on Cu and 2.5 eV on Fe)", "starting_structure": "a calculated one from the Open Quantum Materials Database"}, "ground_state": {"method": "r²SCAN+U", "program": "dft", "energy_above_hull_meV_per_atom": 70}, "notes_on_the_results": {"notes": ["By their coarse meshes of k-points, the list's energies can be several meV off.", "The magnetic order is undecided, since the lowest states are too close to rank with confidence. One of them has opposed spins and no net moment, and the values are for another. Spins are parallel out to 2.91 Å, and opposed in all of the Cu–Fe pairs at 3.29 Å and in all at 3.45 Å.", "This is the lowest state found from 13 collinear starts. The list's distances and energies, per Cu or Fe atom, are from rougher runs with fewer k-points, on the structure relaxed from parallel spins. With the two compared states relaxed and with the full k-points, this state lies 35 meV per Cu or Fe atom below parallel spins. The gap depends on the order: in r²SCAN+U and on the same k-points, another state, with opposed spins and no net moment, has a gap that is 0.39 eV wider. The list leaves out further states, from −25 up.", "The electrons with a U may settle in several states, and this is the lowest that a search found in this cell."]}}